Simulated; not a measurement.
{"formula": "Ca2Ru2BP2", "space_group": "C2/m", "property": "optical response and colour of a metal", "method": {"name": "r²SCAN", "program": "dft", "known_error": "In our tests on 21 metals, its reflectance near 633 nm missed the measured one by 4 percentage points in the median, but by 19 to 28 in copper, TiN and AuAl₂, and in an earlier test by 38 in VN."}, "notes": ["The spectrum is that of independent particles, without local fields or spin–orbit coupling. The free electrons' damping isn't calculated, but taken as 0.1 eV. The transitions between bands are smeared by 0.1 eV, and their lifetimes, which would smooth peaks and dips, are left out.", "A reflectance is a flat surface's at normal incidence, and the colour is that of its mirror reflection in daylight. They and ε are means over polarisations. The film is free-standing and has that mean ε, and the sunlight is AM1.5G. The sphere is far smaller than the wavelength, and a value for a range is a mean over photon energy. The dip is the lowest clear local minimum from 390 to 750 nm, and its place is only rough.", "The lowest plasmon is taken as the first energy at which ε₁ rises through zero with an ε₂ under 2, or under 5 if that zero is sharp. The strongest peak of energy loss can lie far higher. Over 8 eV ε₁ often grazes zero, so the plasmon can be many eV wide, and another zero could have counted. Its energy hasn't been tested against measurement."], "structure": {"cell": {"a": 11.123, "b": 4.001, "c": 6.9, "beta": 125.93}, "sites": [["Ca", "4i", 0.435, 0, 0.6833], ["Ru", "4i", 0.1982, 0, 0.0821], ["B", "2a", 0, 0, 0], ["P", "4i", 0.1869, 0, 0.7328]], "relaxed_in": "r²SCAN", "starting_structure": "a calculated one from the Alexandria database"}, "values": {"unscreened_plasma_energy_of_free_electrons_eV": 3.68, "least_unscreened_plasma_energy_over_polarisations_eV": 1.59, "polarisation_of_plasmon_and_onset": "in the direction in which the crystal conducts best", "lowest_plasmon_eV": 17.3, "interband_onset_eV": null, "reflectance_percent": {"450 nm": 41, "550 nm": 37, "633 nm": 39, "650 nm": 38}, "permittivity_at_633_nm": {"ε1": 6.6, "ε2": 11}, "dip_in_reflectance": {"wavelength_nm": 540, "reflectance_percent": 37}, "interband_ε2": {"0.5 eV": 19, "0.75 eV": 14, "1 eV": 12, "1.25 eV": 15, "1.5 eV": 14, "2 eV": 11, "3 eV": 9.5, "5 eV": 7.2}, "colour_CIELAB": {"L*": 68, "a*": 3, "b*": -3, "C*": 4}, "sunlight_absorbed_by_an_opaque_piece_percent": 55, "daylight_through_a_10_nm_film_percent": 35, "width_of_hyperbolic_range_eV": 0.34, "absorption_of_a_small_sphere_in_water_um2_per_um3": {"400 to 700 nm": 15, "700 to 1350 nm": 8.0}, "mean_interband_ε2_from_800_to_2500_nm": 14}, "ground_state": {"method": "r²SCAN", "program": "dft", "energy_above_hull_meV_per_atom": 53, "magnetic_order": "none"}, "notes_on_the_results": {"notes": ["The free electrons' plasma energy is 3.68 eV (5.6 along b, 2.7 at 14° from a and 1.6 at 22° from c). The plasmon is given for light polarised in the direction in which the crystal conducts best. That polarisation's ε₁ first rises through zero at 2.09 eV, but with an ε₂ of 9.2 that is too damped to count as a plasmon. The lowest zero that is sharp, or has little loss, is the plasmon at 17.30 eV.", "Up to 8 eV, the mean ε₂ of the transitions between bands has local peaks of 15 at 1.3 eV and 12 at 2.6 eV. For light polarised in the direction in which the crystal conducts best, the ε₂ of the transitions between bands is already over 1 at 0.3 eV, the lowest energy that is looked at, so no onset is given. A clear window, in which it stays under 1 just above the plasmon, is looked for only where the plasmon lies under 5 eV.", "At 633 nm, by axis, ε is −0.88 + 9.8i along b, 5.7 + 6.6i nearly perpendicular to the ab plane and 15 + 15i at 4° from a. Depending on the polarisation, the reflectance runs from 29 to 45%, a contrast of 16 points.", "The absorption of a small sphere of it in water has no strong, clear peak between 0.5 and 5 eV, but rises to 55 μm² per μm³ by 5 eV. The sphere's plasmon needs ε₁ near −3.5 and a small ε₂.", "From 0.67 eV to 1.01 eV the crystal is hyperbolic: ε₁ is negative for one polarisation and positive for another, and in both larger in size than ε₂. The loss matters least at 0.88 eV, where ε is −23 + 12i along b and 17 + 9.2i at 17° from c. Its lower end is set by the positive ε₁, and just beyond it ε is 8.8 + 8.8i at 13° from c. Its upper end is set by the negative ε₁, and just beyond it ε is −11 + 12i along b."]}, "run_times": {"this_property": ["r²SCAN single point with independent-particle optics (7 atoms, 480 k-points, 240-point k-mesh for the optics, 91 bands, k·p interpolation between the k-points): 77 s on 4 vCPUs (AMD EPYC)."]}}